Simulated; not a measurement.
{"material": "W(110) on ZrO₂(001) (baddeleyite structure)", "family": "metal films on oxides and halides", "design": {"metal": "W(110)", "substrate": "ZrO2(001)"}, "interface": "W(110) on ZrO₂(001) (baddeleyite structure)", "metal_structure": "bcc", "model": "A clean film on a clean face, at 0 K. It is strained to a common cell with at least six of its atoms to a layer, and never to a smaller one or a multiple of that, even where the two lattices match, so it usually meets the face at many different sites. The work of adhesion is the work to part them, or twice the metal's surface energy if that is less. The contact angle follows from it by the Young–Dupré equation.", "method": "r²SCAN+rVV10 with PAW at 450 eV, in the DFT code. The learned potential PET-MAD searched for the face's reconstruction and the film's placing, and DFT relaxed the lowest that it found, with the ceramic's lower half held and the film's outer layers rigid. There is no dipole correction. Each material's crystal and surface energy, and an insulator's band edges, were calculated once beforehand, and aren't among this design's timed runs.", "check_against_measurements": {"summary": "The work of adhesion was compared with published wetting, mostly read at second hand (Harding 1970, Ogino 1973, Li 1992, Gladkikh 2015, and others). Nearly all is of liquid drops, whose works were divided by 0.78, the median ratio of the liquids' measured tensions to the calculated surface energies. On 46 pairs, changes were 0.73 J/m² off, against 0.84 for predicting none, but changes of substrate alone were no better than predicting none, and Fe, Co and Ni on silica came out about 1 J/m² too low. So the least change is supported only for a change of metal. A single contact angle, fitted to all pairs, does better, at 0.60. Pairs that reacted in the laboratory were left out, though some are allowed here, such as Ti on MgO. The angle was not scored, and the height and the barrier are unchecked. Three pairs that were found later, on Y₂O₃ and BaTiO₃, were missed by 0.4 to 0.6 J/m², and leave those figures nearly as they are. Only 16 of the listed crystals were compared, so the rest are unchecked, as are films of Sb, Bi and compounds.", "properties": {"work of adhesion": {"bar": "missed, with an error in a change of 0.73 J/m² where at most 0.45 was allowed, and 73% of signs right where 80% were needed", "least_change_taken_as_resolved": "0.8 J/m²"}}, "failed": {"a work of adhesion's change between two substrates": "an error in a change of 0.68 J/m², against a bar of 0.45 and 0.60 for predicting no change"}}, "work_of_adhesion_J_per_m2": 2.28, "work_to_part_J_per_m2": 2.28, "work_to_part_before_sides_relax_J_per_m2": 3.22, "work_to_part_by_PET_MAD_J_per_m2": 1.65, "given_back_as_sides_relax_J_per_m2": {"film": 0.26, "ceramic": 0.68}, "contact_angle_degrees": 115, "metal_surface_energy_J_per_m2": 3.91, "ceramic_surface_energy_mean_of_both_faces_J_per_m2": 1.85, "first_layer_above_highest_ceramic_atom_angstrom": 1.42, "first_layer_to_nearest_ceramic_atom": {"W–O": {"least_angstrom": 2.04, "mean_angstrom": 2.26, "film_atoms": 11, "film_atoms_near_the_least": 10, "near_means_within_angstrom": 0.35}, "W–Zr": {"least_angstrom": 2.79, "mean_angstrom": 3.11, "film_atoms": 11, "film_atoms_near_the_least": 6, "near_means_within_angstrom": 0.35}}, "in_the_top_angstrom_of_a_cell_of_the_bare_face": "2 O and 1 Zr", "area_angstrom2": 80.5, "film_principal_strains": [0.0381, -0.0019], "angle_as_laid_between_film_shortest_in_plane_bond_and_face_shortest_repeat_degrees": 9.6, "k_mesh": [5, 2, 1], "electron_barrier_with_HSE06_edges_eV": 1.15, "ceramic_HSE06_gap_on_its_mesh_eV": 5.23, "barrier_range_over_the_middle_atoms_eV": 0.53, "barrier_definition": "The bulk's HSE06 conduction edge, lined up on the electrostatic potential at the slab's middle atoms, less the slab's r²SCAN+rVV10 Fermi level. The range is the span of those atoms' line-ups. That span is between single sites of a thin, relaxed slab, and isn't the mean's error. In 173 test designs the innermost atoms alone moved the mean by at most about 0.25 eV.", "bulk_HSE06_and_r2SCAN_edges_seconds_on_16_CPUs": 103, "crystals": ["ZrO₂ is indexed in P21/c, with a = 5.131 Å, b = 5.232 Å, c = 5.290 Å, β = 99.2°, as DFT relaxed it."], "structure_relaxed_by_PET_MAD": {"cell_angstrom": [[0.0, 5.232, 0.0], [-15.392, 0.0, 0.0], [0.0, 0.0, 29.339]], "elements": ["O", "O", "O", "O", "O", "O", "Zr", "Zr", "Zr", "Zr", "Zr", "Zr", "O", "O", "O", "O", "O", "O", "O", "O", "O", "O", "O", "O", "Zr", "Zr", "Zr", "Zr", "Zr", "Zr", "O", "O", "O", "O", "O", "O", "O", "O", "O", "O", "O", "O", "Zr", "Zr", "Zr", "Zr", "Zr", "Zr", "O", "O", "O", "O", "O", "O", "O", "O", "O", "O", "O", "O", "Zr", "Zr", "Zr", "Zr", "Zr", "Zr", "O", "O", "O", "O", "O", "O", "W", "W", "W", "W", "W", "W", "W", "W", "W", "W", "W", "W", "W", "W", "W", "W", "W", "W", "W", "W", "W", "W", "W", "W", "W", "W", "W", "W", "W", "W", "W", "W", "W", "W", "W", "W", "W", "W", "W", "W", "W", "W", "W", "W"], "positions_angstrom": [[-8.759, 1.522, 5.5], [-3.629, 1.522, 5.5], [-13.89, 1.522, 5.5], [-6.431, 4.196, 5.853], [-1.3, 4.196, 5.853], [-11.561, 4.196, 5.853], [-9.981, 0.241, 6.418], [-4.851, 0.241, 6.418], [-15.112, 0.241, 6.418], [-7.605, 2.786, 6.655], [-2.474, 2.786, 6.655], [-12.736, 2.786, 6.655], [-6.096, 1.551, 7.164], [-0.965, 1.551, 7.164], [-11.226, 1.551, 7.164], [-9.188, 3.913, 7.59], [-4.058, 3.913, 7.59], [-14.319, 3.913, 7.59], [-8.831, 1.223, 8.071], [-3.7, 1.223, 8.071], [-13.962, 1.223, 8.071], [-6.849, 3.55, 8.598], [-1.718, 3.55, 8.598], [-11.979, 3.55, 8.598], [-5.176, 2.394, 9.004], [-0.045, 2.394, 9.004], [-10.307, 2.394, 9.004], [-8.047, 4.996, 9.369], [-2.917, 4.996, 9.369], [-13.178, 4.996, 9.369], [-6.39, 0.945, 9.763], [-1.259, 0.945, 9.763], [-11.52, 0.945, 9.763], [-9.638, 3.881, 10.402], [-4.507, 3.881, 10.402], [-14.768, 3.881, 10.402], [-9.176, 1.329, 10.713], [-4.049, 1.332, 10.743], [-14.301, 1.316, 10.721], [-7.273, 4.292, 11.26], [-2.118, 4.248, 11.244], [-12.367, 4.227, 11.264], [-5.636, 0.253, 11.66], [-0.496, 0.216, 11.637], [-10.732, 0.214, 11.65], [-8.473, 2.839, 12.029], [-3.397, 2.878, 12.04], [-13.597, 2.815, 12.022], [-6.797, 1.696, 12.477], [-1.759, 1.59, 12.522], [-12.017, 1.523, 12.584], [-10.045, 3.934, 13.048], [-4.853, 4.069, 13.016], [-15.118, 3.947, 12.951], [-9.605, 1.316, 13.346], [-4.442, 1.475, 13.491], [-14.725, 1.315, 13.406], [-7.611, 3.687, 13.842], [-2.447, 3.708, 13.849], [-12.762, 3.553, 13.913], [-6.041, 2.56, 14.403], [-0.878, 2.502, 14.263], [-11.111, 2.432, 14.344], [-8.854, 5.054, 14.617], [-3.579, 5.202, 14.607], [-13.913, 5.04, 14.577], [-7.336, 1.088, 15.061], [-1.854, 1.033, 15.339], [-12.255, 0.912, 15.389], [-5.15, 4.221, 15.597], [-15.464, 3.99, 15.491], [-10.595, 4.157, 15.74], [-7.862, 6.529, 17.06], [-6.486, 4.089, 17.235], [-5.049, 6.94, 17.38], [-10.706, 6.084, 17.01], [-9.194, 3.607, 17.251], [-13.411, 5.83, 17.223], [-12.02, 3.379, 17.251], [-16.291, 5.162, 17.062], [-14.747, 8.115, 17.202], [-19.157, 4.483, 17.307], [-17.797, 7.382, 17.184], [-7.176, 7.946, 19.419], [-5.8, 5.564, 19.415], [-4.377, 3.179, 19.45], [-9.941, 7.471, 19.38], [-8.58, 5.113, 19.372], [-12.718, 7.057, 19.41], [-11.352, 4.66, 19.378], [-15.554, 6.574, 19.327], [-14.162, 4.218, 19.384], [-18.317, 6.047, 19.402], [-16.939, 3.697, 19.326], [-7.857, 6.544, 21.604], [-6.457, 4.166, 21.604], [-5.058, 7.02, 21.604], [-10.655, 6.068, 21.604], [-9.256, 3.69, 21.604], [-13.454, 5.593, 21.604], [-12.054, 3.214, 21.604], [-16.252, 5.117, 21.604], [-14.853, 7.971, 21.604], [-19.051, 4.641, 21.604], [-17.652, 7.495, 21.604], [-7.157, 7.971, 23.839], [-5.758, 5.593, 23.839], [-4.358, 3.214, 23.839], [-9.956, 7.495, 23.839], [-8.556, 5.117, 23.839], [-12.754, 7.02, 23.839], [-11.355, 4.641, 23.839], [-15.553, 6.544, 23.839], [-14.153, 4.166, 23.839], [-18.351, 6.068, 23.839], [-16.952, 3.69, 23.839]]}, "structure_relaxed_by_DFT": {"cell_angstrom": [[0.0, 5.232, 0.0], [-15.392, 0.0, 0.0], [0.0, 0.0, 29.339]], "elements": ["O", "O", "O", "O", "O", "O", "Zr", "Zr", "Zr", "Zr", "Zr", "Zr", "O", "O", "O", "O", "O", "O", "O", "O", "O", "O", "O", "O", "Zr", "Zr", "Zr", "Zr", "Zr", "Zr", "O", "O", "O", "O", "O", "O", "O", "O", "O", "O", "O", "O", "Zr", "Zr", "Zr", "Zr", "Zr", "Zr", "O", "O", "O", "O", "O", "O", "O", "O", "O", "O", "O", "O", "Zr", "Zr", "Zr", "Zr", "Zr", "Zr", "O", "O", "O", "O", "O", "O", "W", "W", "W", "W", "W", "W", "W", "W", "W", "W", "W", "W", "W", "W", "W", "W", "W", "W", "W", "W", "W", "W", "W", "W", "W", "W", "W", "W", "W", "W", "W", "W", "W", "W", "W", "W", "W", "W", "W", "W", "W", "W", "W", "W"], "positions_angstrom": [[-8.759, 1.522, 5.5], [-3.629, 1.522, 5.5], [-13.89, 1.522, 5.5], [-6.431, 4.196, 5.853], [-1.3, 4.196, 5.853], [-11.561, 4.196, 5.853], [-9.981, 0.241, 6.418], [-4.851, 0.241, 6.418], [-15.112, 0.241, 6.418], [-7.605, 2.786, 6.655], [-2.474, 2.786, 6.655], [-12.736, 2.786, 6.655], [-6.096, 1.551, 7.164], [-0.965, 1.551, 7.164], [-11.226, 1.551, 7.164], [-9.188, 3.913, 7.59], [-4.058, 3.913, 7.59], [-14.319, 3.913, 7.59], [-8.831, 1.223, 8.071], [-3.7, 1.223, 8.071], [-13.962, 1.223, 8.071], [-6.849, 3.55, 8.598], [-1.718, 3.55, 8.598], [-11.979, 3.55, 8.598], [-5.176, 2.394, 9.004], [-0.045, 2.394, 9.004], [-10.307, 2.394, 9.004], [-8.047, 4.996, 9.369], [-2.917, 4.996, 9.369], [-13.178, 4.996, 9.369], [-6.39, 0.945, 9.763], [-1.259, 0.945, 9.763], [-11.52, 0.945, 9.763], [-9.638, 3.881, 10.402], [-4.507, 3.881, 10.402], [-14.768, 3.881, 10.402], [-9.183, 1.333, 10.697], [-4.053, 1.33, 10.714], [-14.308, 1.317, 10.693], [-7.265, 4.283, 11.232], [-2.104, 4.23, 11.204], [-12.36, 4.216, 11.237], [-5.637, 0.256, 11.672], [-0.5, 0.215, 11.652], [-10.736, 0.213, 11.663], [-8.462, 2.839, 12.046], [-3.382, 2.872, 12.044], [-13.592, 2.806, 12.028], [-6.82, 1.676, 12.463], [-1.791, 1.553, 12.527], [-12.042, 1.489, 12.576], [-10.034, 3.957, 13.037], [-4.839, 4.077, 12.992], [-15.104, 3.966, 12.932], [-9.615, 1.336, 13.34], [-4.457, 1.485, 13.453], [-14.746, 1.339, 13.358], [-7.579, 3.721, 13.818], [-2.417, 3.728, 13.797], [-12.749, 3.551, 13.894], [-5.995, 2.593, 14.418], [-0.867, 2.52, 14.276], [-11.114, 2.44, 14.373], [-8.844, 5.066, 14.588], [-3.562, 5.218, 14.566], [-13.871, 5.076, 14.525], [-7.375, 1.144, 15.036], [-1.838, 1.034, 15.306], [-12.248, 0.91, 15.328], [-5.161, 4.292, 15.532], [-15.425, 4.006, 15.451], [-10.575, 4.202, 15.737], [-7.811, 6.556, 17.022], [-6.467, 4.13, 17.196], [-5.034, 6.961, 17.322], [-10.697, 6.076, 16.99], [-9.168, 3.616, 17.207], [-13.422, 5.858, 17.176], [-12.012, 3.36, 17.219], [-16.292, 5.169, 17.025], [-14.754, 8.137, 17.159], [-19.127, 4.488, 17.248], [-17.782, 7.404, 17.13], [-7.174, 7.958, 19.36], [-5.788, 5.566, 19.356], [-4.354, 3.187, 19.377], [-9.93, 7.49, 19.31], [-8.57, 5.124, 19.3], [-12.726, 7.069, 19.347], [-11.344, 4.68, 19.322], [-15.551, 6.576, 19.279], [-14.162, 4.226, 19.316], [-18.306, 6.055, 19.336], [-16.936, 3.703, 19.281], [-7.847, 6.551, 21.538], [-6.448, 4.173, 21.538], [-5.049, 7.027, 21.538], [-10.646, 6.075, 21.538], [-9.246, 3.697, 21.538], [-13.444, 5.6, 21.538], [-12.045, 3.221, 21.538], [-16.243, 5.124, 21.538], [-14.844, 7.978, 21.538], [-19.041, 4.648, 21.538], [-17.642, 7.502, 21.538], [-7.148, 7.978, 23.774], [-5.748, 5.6, 23.774], [-4.349, 3.222, 23.774], [-9.946, 7.502, 23.774], [-8.547, 5.124, 23.774], [-12.745, 7.027, 23.774], [-11.345, 4.648, 23.774], [-15.543, 6.551, 23.774], [-14.144, 4.173, 23.774], [-18.342, 6.076, 23.774], [-16.942, 3.697, 23.774]]}, "run_times": ["search of a film's placings with PET-MAD (116 atoms): 146 s on 16 vCPUs (AMD EPYC).", "r²SCAN+rVV10 relaxation of a slab, 5 runs (44 to 116 atoms): 36 to 328 s each on 16 vCPUs (AMD EPYC, Intel Xeon).", "r²SCAN+rVV10 levels of a slab (116 atoms): 68 s on 16 vCPUs (AMD EPYC)."]}